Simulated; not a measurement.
{"formula": "C20H10Cl2N2", "space_group": "C2/c", "property": "orbital make-up of the electronic states", "method": {"name": "r²SCAN+rVV10, with Löwdin's projections of the states", "program": "our DFT code", "known_error": "In our tests on 61 crystals, our DFT code and VASP agreed within 0.05 eV on a centre and 1 point on a share nine times in ten, but another choice of orbitals often changes a share by 10 to 60% of itself, and typically moves a centre by 0.1 eV, or by 0.3 for an early metal's d and 0.7 for a metal's p."}, "notes": ["Our DFT code projects the states on free atoms' orbitals, made orthogonal by Löwdin's method, and our own script averages over energy, so counts and shares are approximate.", "A shell's centre is the mean energy of the middle 80% of its filled states, over all its element's atoms, and its marks are the means around their 10% and 90% points. Its count includes its share of the bonds, so a formally empty shell has one too.", "What a shell has below the lowest energy that is counted, as in the 2s bands of N, O and F, is left out, so its count can be short.", "Energies are from the valence-band top, and states are counted down to −12 eV. A shell may have gaps between its marks, so its centre is a mean and needn't be a level. Weight in a distant band can pull a mark far out, and the centre too.", "The shares of the highest filled and the lowest empty state are means over any states that are degenerate with them. Those within 0.3 eV can differ, since a flatter band nearby can outweigh that state.", "The rest of the states lies in shells that aren't named, such as most elements' outer s, or in no orbital, as between the atoms."], "caution": "The crystal's structure or ground state is in some doubt; see the notes after the results.", "structure": {"cell": {"a": 3.752, "b": 26.011, "c": 14.817, "beta": 95.67}, "sites": [["C", "8f", 0.0621, 0.1892, 0.2062], ["C", "8f", 0.0658, 0.0965, 0.2065], ["C", "8f", 0.0673, 0.0087, 0.2063], ["C", "8f", 0.0691, 0.0868, 0.7056], ["C", "8f", 0.1253, 0.1438, 0.1637], ["C", "8f", 0.1338, 0.0397, 0.6624], ["C", "8f", 0.1438, 0.1324, 0.6606], ["C", "8f", 0.1727, 0.4151, 0.4668], ["C", "8f", 0.2305, 0.3685, 0.424], ["C", "8f", 0.2389, 0.4605, 0.4233], ["H", "8f", 0.073, 0.4163, 0.533], ["H", "8f", 0.1063, 0.1692, 0.6924], ["H", "8f", 0.1761, 0.3324, 0.457], ["H", "8f", 0.1969, 0.4973, 0.4543], ["H", "8f", 0.2202, 0.1436, 0.097], ["N", "8f", 0.1329, 0.0522, 0.1644], ["Cl", "8f", 0.1394, 0.2464, 0.1525]], "relaxed_in": "r²SCAN+rVV10", "starting_structure": "a measured one from the Crystallography Open Database"}, "values": {"filled_shells": {"C 2p": {"electrons_per_atom": 2.7, "centre_eV": -4.99, "lower_mark_eV": -9.6, "upper_mark_eV": -1.0}, "H 1s": {"electrons_per_atom": 0.7, "centre_eV": -5.85, "lower_mark_eV": -9.8, "upper_mark_eV": -3.1}, "N 2p": {"electrons_per_atom": 3.5, "centre_eV": -3.89, "lower_mark_eV": -9.5, "upper_mark_eV": -0.7}, "Cl 3p": {"electrons_per_atom": 5.0, "centre_eV": -3.78, "lower_mark_eV": -7.1, "upper_mark_eV": -2.0}}, "shares_within_0.3_eV_of_the_valence_band_top_percent": {"C 2p": 92, "N 2p": 5, "Cl 3p": 2, "the rest": 1}, "shares_within_0.3_eV_of_the_conduction_band_bottom_percent": {"C 2p": 62, "N 2p": 32, "Cl 3p": 2, "the rest": 4}, "shares_of_the_highest_filled_state_percent": {"C 2p": 92, "Cl 3p": 5, "N 2p": 2, "the rest": 1}, "shares_of_the_lowest_empty_state_percent": {"C 2p": 62, "N 2p": 32, "Cl 3p": 2, "the rest": 4}}, "ground_state": {"method": "r²SCAN+rVV10", "program": "our DFT code", "energy_above_hull_meV_per_atom": 284, "magnetic_order": "none"}, "notes_on_the_results": {"notes": ["The remaining notes are on the crystal's structure and ground state.", "Its volume ends 6% smaller than in the measured structure from which it began. The calculation leaves out thermal and zero-point expansion.", "In our tests on crystals of molecules, so narrow a gap in r²SCAN+rVV10 was typically 25 to 40% narrower than HSE06's, which may itself be too narrow."]}, "run_times": {"this_property": ["Our DFT code, r²SCAN+rVV10 single point with density of states (68 atoms, 147 k-points, 900-point k-mesh for the density of states): 14 min on 16 vCPUs (AMD EPYC)."]}}